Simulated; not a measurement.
{"material": "amorphous Ta₇₇N₂₃", "nominal_atomic_percent": {"N": 23.0, "Ta": 77.0}, "how_its_cells_were_made": "The learned potential PET-MAD-S 1.6 cooled 6 melts of about 100 atoms (starting temperature 4400 to 4500 K) at 96 to 300 K/ps, with its pressure corrected to DFT's, to 45% of their starting temperature, and then to 300 K in a few ps. VASP, in r²SCAN at one k-point, without spin, then relaxed each glass's atoms and volume at 0 K. Springs keep nitrogen atoms from pairing while a cell is hot, so a real melt might lose that nitrogen as gas. So fast a quench leaves more disorder than a real glass has, and the composition may really crystallise or unmix.", "cell": "Number 4 of 5. One cell's values scatter about the glass's.", "atoms_in_the_cell": {"N": 23, "Ta": 77}, "structure": {"method": "A learned potential's quench, relaxed in r²SCAN by VASP.", "cubic_cell_side_angstrom": 11.621, "positions_angstrom": {"N": [[7.19, 3.96, 7.7], [0.01, 5.2, 11.5], [3.4, 5.74, 2.05], [5.87, 6.74, 5.45], [5.96, 6.25, 10.57], [3.75, 9.89, 6.51], [5.94, 9.08, 10.26], [1.98, 4.05, 10.22], [8.05, 2.55, 5.21], [6.51, 9.66, 6.65], [10.35, 9.49, 7.37], [8.94, 6.81, 9.86], [7.84, 11.49, 10.09], [7.7, 9.08, 0.92], [5.27, 2.52, 0.37], [1.31, 8.89, 5.84], [10.94, 10.24, 11.17], [0.17, 4.51, 8.36], [5.15, 5.73, 8.18], [2.84, 7.13, 9.36], [2.32, 0.85, 0.38], [9.22, 4.4, 1.57], [1.33, 8.66, 1.67]], "Ta": [[4.77, 9.51, 0.25], [7.34, 9.42, 4.5], [3.09, 4.01, 5.02], [7.45, 7.61, 11.22], [5.83, 4.94, 6.37], [11.28, 3.82, 1.56], [7.63, 6.33, 4.33], [3.22, 8.06, 2.6], [0.15, 7.83, 7.25], [6.64, 1.42, 10.56], [10.39, 5.84, 3.62], [1.39, 1.74, 5.86], [6.13, 3.33, 4.25], [11.38, 3.37, 10.29], [5.4, 11.27, 6.1], [9.45, 5.41, 11.38], [5.23, 3.63, 8.78], [2.08, 3.44, 8.27], [6.69, 10.31, 8.81], [2.39, 7.16, 5.34], [0.66, 1.02, 8.66], [9.61, 7.84, 5.63], [8.44, 3.42, 9.3], [11.21, 9.89, 1.49], [11.5, 3.3, 4.3], [9.27, 0.83, 8.93], [10.1, 5.76, 8.4], [3.76, 1.25, 3.86], [7.21, 5.82, 8.9], [9.21, 8.06, 2.2], [7.7, 10.84, 1.93], [0.52, 5.24, 6.25], [0.56, 0.19, 3.66], [4.8, 8.5, 5.26], [9.01, 2.54, 0.31], [7.23, 1.89, 7.07], [1.86, 2.19, 2.11], [9.94, 1.31, 5.45], [9.99, 1.04, 2.31], [5.05, 10.56, 3.09], [7.26, 5.23, 1.9], [4.34, 2.32, 6.53], [4.86, 7.56, 9.5], [7.1, 7.72, 6.85], [6.7, 1.97, 1.9], [3.35, 2.57, 10.91], [8.91, 10.17, 11.08], [8.86, 3.33, 3.35], [7.43, 0.68, 4.29], [4.43, 0.65, 0.96], [0.4, 8.39, 3.85], [8.8, 4.4, 6.1], [8.61, 10.66, 6.62], [2.38, 8.26, 11.15], [9.78, 10.4, 3.98], [4.75, 6.47, 0.68], [0.24, 6.88, 1.24], [2.63, 10.21, 4.7], [1.67, 5.37, 3.19], [6.26, 8.11, 2.27], [3.2, 5.86, 7.6], [4.68, 0.86, 8.84], [4.76, 5.94, 3.77], [2.68, 11.04, 10.32], [4.34, 3.71, 1.91], [10.79, 2.94, 7.48], [6.26, 4.24, 11.24], [0.07, 10.56, 6.24], [1.05, 6.04, 9.63], [2.77, 11.52, 7.33], [10.66, 7.92, 10.65], [2.19, 4.93, 0.45], [2.3, 10.62, 1.71], [11.6, 10.16, 9.25], [9.05, 8.56, 8.66], [2.62, 8.81, 7.97], [0.22, 0.69, 11.56]]}}, "density": {"method": "The volume that VASP's r²SCAN gave after the learned potential's quench.", "known_error": "Against 31 measured amorphous metals it was 3% high on average, and its root-mean-square error in a change was 9%.", "g_per_cm3": 15.1}, "resistivity": {"method": "Calculated by the Kubo–Greenwood formula, in r²SCAN without spin, by our plane-wave PAW DFT code, at 500 eV on a shifted 3×3×3 mesh. The formula's delta function is broadened to a half-width of 0.1 eV at 1/e of its height. The conductivity is averaged over the axes. The structure is VASP's relaxed one, with no thermal motion, so the temperature enters only by the Fermi function. Spin–orbit coupling, localisation beyond the cell, and a real sample's impurities, voids and surfaces are left out.", "known_error": "It narrowly missed our bar on 93 measured amorphous metals with under 40% of Mn, Fe and Co. It was about 10% low on average, and the root-mean-square error of the logarithm was 26% (32% among films), against 53% for one constant. By a split made afterwards, the 71 that are based on transition metals give 21% against 28%, with 83% of clearly different pairs in the right order, where our bar is 85%. All ten that measure over 300 µΩ cm came out at 0.4 to 0.7 of that. Only one of the 93 held nitrogen, and none was a boride or phosphide of an early transition metal.", "cautions": ["Some of these results are doubtful; see the notes after them."], "at_300_k_microohm_cm": 180.0, "at_other_broadenings_microohm_cm": {"0.05 eV": 192.0, "0.2 eV": 182.0, "0.4 eV": 181.0}, "notes_on_the_results": {"cautions": ["In this cell, Bragg reflections are stronger than in most of our glasses, and such partial order can lower the resistivity.", "In this cell, the program found no broadening at which the conductivity is level at 300 K.", "Among the checked alloys that were calculated at 100 to 200 µΩ cm, one constant did as well as this method (22%), so a small difference from another such alloy may not be real."]}}, "density_of_states": {"method": "Our sums over the same levels, in r²SCAN without spin, by our plane-wave PAW DFT code, each broadened by exp(−x²/s²) with s = 0.15 eV, and counting both spins.", "known_error": "It wasn't checked against measurements. A measured Sommerfeld coefficient is larger than the bare one, by the electrons' coupling to vibrations and spins.", "at_the_fermi_level_per_ev_and_atom": 0.56}, "run_times": ["r²SCAN ground state and Kubo–Greenwood sums in our DFT code (100 atoms): 242 s on 16 vCPUs (AMD EPYC)."]}